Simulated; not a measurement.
{"formula": "TiW2AlC2", "space_group": "P6_3/mmc", "property": "surface energy and work function", "of": {"face": "(1 0 -1 1)", "terminations": ["Al (out of AlC), with W at 0.55 Å, W at 1.15 Å, C (out of AlC) at 1.24 Å, Ti at 1.92 Å, C at 2.17 Å, AlC at 2.58 Å and W at 3.11 Å beneath it as cut", "W, with C at 1.02 Å, Al (out of AlC) at 1.41 Å, W at 1.96 Å, Ti at 2.05 Å, W at 2.56 Å, C (out of AlC) at 2.64 Å and C at 3.07 Å beneath it as cut"]}, "method": {"name": "r²SCAN on a slab", "program": "dft", "known_error": "In our r²SCAN tests, work functions were 0.2 eV too low on average and up to 0.7 (37 faces of 16 crystals), and five elements' mean surface energies within 21% of measurement; compounds' are untested."}, "notes": ["The surface stress is rough: in our test on one face of a metal, it went from 0.8 to 1.9 N/m with the mesh and the thickness.", "The cut isn't flat, but goes round some atoms.", "The cut breaks 14.1 Ti–W (3.05 Å), 14.1 W–W (2.98 Å), 8.8 W–Al (2.79 Å), 7.1 Al–Al (2.98 Å), 7.1 Ti–C (2.15 Å), 7.1 Ti–Ti (2.98 Å) and 7.1 W–C (2.12 Å) bonds per nm², for the two new faces together.", "The slab's two sides differ, so its energy and stress are their means, and any pair of numbers is in the order of the terminations.", "The slab is bare and stoichiometric. A learned potential (PET-OMat) chose its cut and starting positions, from which r²SCAN relaxed it, with its middle held. A reconstruction may have been missed, and no other thickness was tried.", "The values leave out spin–orbit coupling."], "values": {"mean_surface_energy_J_per_m2": 2.27, "work_function_eV": [4.04, 4.03], "mean_tensile_surface_stress_averaged_over_directions_N_per_m": 2.7, "outer_atoms_move_out_from_slab_middle_A": [{"Al": -0.13}, {"W": -0.32}]}, "structure": {"cell": {"a": 2.978, "c": 18.852}, "sites": [["Ti", "2a", 0, 0, 0], ["W", "4f", "1/3", "2/3", 0.1337], ["Al", "2b", 0, 0, 0.25], ["C", "4f", "1/3", "2/3", 0.5681]], "relaxed_in": "r²SCAN", "starting_structure": "a calculated one from the Open Quantum Materials Database", "slab": {"atoms": 60, "thickness_A": 12.8, "surface_cell": {"a": 2.98, "b": 19.09, "gamma": 85.5}}}, "ground_state": {"method": "r²SCAN", "program": "dft", "energy_above_hull_meV_per_atom": 22, "magnetic_order": "none"}, "run_times": {"this_property": ["The learned potential PET-OMat, first guess at the structure, which DFT may not use (12 atoms): 8 s on 4 vCPUs (Intel Xeon).", "The learned potential PET-OMat, screening and relaxations of candidate slabs, 4 runs: from 22 s (at most 112 atoms, 1 face) to 2.0 min (at most 112 atoms, 13 faces) on 16 vCPUs (Intel Xeon), summing to 4.7 min.", "r²SCAN relaxation in a fixed cell, 3 runs (cell with vacuum): from 10 s (12 atoms, 169 k-points, 4 steps) to 4.1 min (60 atoms, 26 k-points, 7 steps) on 16 vCPUs, summing to 5.0 min.", "r²SCAN single point, 2 runs (57 k-points, cell with vacuum): 76 s (48 atoms) and 98 s (60 atoms) on 16 vCPUs.", "r²SCAN single point, 4 runs (12 atoms): from 27 s (361 k-points, cell with vacuum) to 2.7 min (1,482 k-points) on 4 vCPUs (Intel Xeon), summing to 5.1 min.", "Together these used 3.7 vCPU-hours.", "These runs were for 3 cuts of its faces together."]}}